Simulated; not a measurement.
{"formula": "TlIBr4", "space_group": "C2/c", "property": "relaxed structure and formation energy", "method": {"name": "r²SCAN+rVV10", "program": "dft", "known_error": "On layered crystals in our tests, it missed measured formation enthalpies by 0.08 eV per atom and volumes by 1.9% on average. Its competing phases and elements may have used any of our builds. Put on one zero, their energies agreed within 0.13 meV per atom in nine of ten, but about one magnetic run in fifty ended in another state."}, "notes": ["The values with spin–orbit coupling rest on a further run, with no atom moved. All the others leave it out.", "The hull is built from a list of measured and predicted phases of these elements, in the same method. Most of those were relaxed by a learned potential and then loosely by DFT, which in a few left the potential's cell as it was.", "Without spin–orbit coupling, which lowers free atoms of Tl, Pb, Bi and Po, the cohesive energy is too high.", "A label such as Br1 counts that element's sites, in the structure's order.", "The formation energy is relative to hcp Tl, solid I₂ and solid Br₂.", "Our list of phases has no other structure of this formula, so none was compared.", "The gap of a halide in r²SCAN+rVV10 is typically 25 to 35% too narrow, by our tests."], "caution": "Some of these results are doubtful; see the notes after them.", "structure": {"cell": {"a": 7.454, "b": 18.619, "c": 6.864, "beta": 93.91}, "sites": [["Tl", "4e", 0, 0.0509, 0.25], ["I", "4e", 0, 0.6609, 0.25], ["Br", "8f", 0.1713, 0.1615, 0.0594], ["Br", "8f", 0.2283, 0.0465, 0.5885]], "relaxed_in": "r²SCAN+rVV10", "before_relaxation": {"source": "a calculated one from the Alexandria database", "space_group": "C2/c", "cell": {"a": 8.129, "b": 21.303, "c": 7.277, "beta": 109.84}, "sites": [["Tl", "4e", 0, 0.0742, 0.25], ["I", "4e", 0, 0.6594, 0.25], ["Br", "8f", 0.1473, 0.1635, 0.0694], ["Br", "8f", 0.2471, 0.0348, 0.5509]]}}, "values": {"formation_energy_eV_per_atom": -0.363, "energy_above_hull_meV_per_atom": 45, "cohesive_energy_eV_per_atom": 1.99, "band_gap_eV": 1.18, "gap_is_direct": false, "least_direct_gap_eV": 1.2, "density_g_per_cm3": 4.55, "volume_Å3_per_atom": 39.6, "magnetic_order": "none", "formation_energy_with_spin_orbit_eV_per_atom": -0.353, "band_gap_with_spin_orbit_eV": 1.12, "least_direct_gap_with_spin_orbit_eV": 1.12, "dimensions_of_bonding": 2, "is_polar": false, "nearest_neighbours_Å": {"I–Br": 2.7, "Tl–Br": 2.77}, "neighbours": {"Tl": "6 Br (2 at 2.77, 2 at 2.79 and 2 at 2.80 Å) [TlBr₆ octahedron, angles 84 to 98°]", "I": "2 Br at 2.70 Å (180° apart)", "Br1": "1 I at 2.70 Å and 1 Tl at 2.80 Å (I–Br–Tl 101°)", "Br2": "2 Tl at 2.77 and 2.79 Å (90° apart)"}, "shortest_distances_of_other_pairs_Å": {"Tl–Tl": 3.92}, "lowest_mixture_of_other_formulas": [{"formula": "TlBr3", "space_group": "C2/m", "share_of_atoms": 0.667, "formation_energy_eV_per_atom": -0.577, "structure_is_by_analogy": true}, {"formula": "IBr", "space_group": "Cmcm", "share_of_atoms": 0.333, "formation_energy_eV_per_atom": -0.07, "structure_is_from": "the Materials Project"}], "energy_above_that_mixture_meV_per_atom": 45}, "notes_on_the_results": {"notes": ["DFT reaches this structure both by itself and after a learned potential has taken the relaxation's first steps. No distortion of lower symmetry was looked for, except any that an order of spins or orbitals brings, so the crystal may be unstable against one.", "The crystal's relaxation moved far from the starting structure.", "Through its 6 Br, Tl shares edges with 2 Tl. That count leaves out I.", "The strongest bonds, judged by their lengths, form layers, and the shortest contact between those is Br–Br at 3.61 Å.", "No moments survive from a start with parallel spins.", "The band gap is indirect, from a point near k = (0, 0.08, 0.2) to Γ. At their nearest, the two edges' k-points lie 0.19 Å⁻¹ apart. The least direct gap lies at Γ. Here k is in the reciprocal axes of the conventional cell."]}, "run_times": {"relaxation_and_ground_state": ["The learned potential PET-MAD, first guess at the structure, which DFT may not use (12 atoms): 15 s on 4 vCPUs (AMD EPYC).", "r²SCAN+rVV10 single point, 3 runs (12 atoms): from 10 s (16 k-points) to 29 s (20 k-points, spin-polarised) on 4 vCPUs (Intel Xeon), summing to 68 s.", "r²SCAN+rVV10 relaxation, 5 runs (12 atoms): from 9 s (24 k-points, 2 steps) to 26 s (90 k-points, 2 steps) on 16 vCPUs, summing to 71 s.", "r²SCAN+rVV10 single point with band energies (12 atoms, 24 k-points, bands at 68 k-points): 14 s on 16 vCPUs (Intel Xeon).", "r²SCAN+rVV10 single point with band energies, 2 runs (12 atoms, 24 k-points): 14 s (bands at 6 k-points) and 23 s (bands at 17 k-points) on 4 vCPUs (Intel Xeon).", "r²SCAN+rVV10+SOC single point with band energies (12 atoms, 16 k-points, bands at 12 k-points): 16 s on 16 vCPUs (Intel Xeon).", "Together these used 35 vCPU-minutes."]}}